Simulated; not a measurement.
{"formula": "BaRhIr2Ga4", "space_group": "R-3m", "property": "relaxed structure and formation energy", "method": {"name": "r²SCAN", "program": "dft", "known_error": "On alloys and other crystals with few anions or none in our tests, it missed measured formation enthalpies by 0.05 eV per atom and volumes by 1.5% on average. Its competing phases and elements may have used any of our builds. Put on one zero, their energies agreed within 0.13 meV per atom in nine of ten, but about one magnetic run in fifty ended in another state."}, "notes": ["A learned potential took the relaxation's first steps, and DFT finished it. No distortion of lower symmetry was looked for, except any that an order of spins or orbitals brings, so the crystal may be unstable against one.", "The values with spin–orbit coupling rest on a further run, with no atom moved. All the others leave it out.", "The hull is built from a list of measured and predicted phases of these elements, in the same method. Most of those were relaxed by a learned potential and then loosely by DFT, which in a few left the potential's cell as it was.", "In our tests the cohesive energies of 22 transition metals missed by 0.4 eV per atom on average, and a compound carries its elements' errors in proportion.", "The states at the Fermi level are averaged over about 0.1 eV.", "A label such as Ga1 counts that element's sites, in the structure's order.", "The formation energy is relative to bcc Ba, fcc Rh, fcc Ir and α-Ga.", "Our list of phases has no other structure of this formula, so none was compared."], "values": {"formation_energy_eV_per_atom": -0.587, "energy_above_hull_meV_per_atom": 69, "cohesive_energy_eV_per_atom": 4.72, "band_gap_eV": 0.0, "states_at_fermi_level_per_eV_per_atom": 0.39, "unenhanced_sommerfeld_coefficient_mJ_per_K2_per_mol_of_atoms": 0.92, "density_g_per_cm3": 10.03, "volume_Å3_per_atom": 18.7, "magnetic_order": "none", "formation_energy_with_spin_orbit_eV_per_atom": -0.577, "band_gap_with_spin_orbit_eV": 0.0, "states_at_fermi_level_with_spin_orbit_per_eV_per_atom": 0.4, "dimensions_of_bonding": 3, "is_polar": false, "nearest_neighbours_Å": {"Rh–Ga": 2.54, "Ir–Ga": 2.57, "Ba–Ga": 3.34}, "neighbours": {"Ba": "6 Ga at 3.34 Å [octahedron, angles 79 to 101°]", "Rh": "8 Ga (2 at 2.54 and 6 at 2.62 Å) and 6 Ir at 3.00 Å", "Ir": "7 Ga (6 at 2.57 and 1 at 2.66 Å) and 3 Rh at 3.00 Å", "Ga1": "4 Ir (3 at 2.57 and 1 at 2.66 Å), 3 Rh at 2.62 Å and 3 Ga at 2.93 Å", "Ga2": "1 Rh at 2.54 Å, 3 Ir at 2.57 Å, 3 Ga at 2.93 Å and 3 Ba at 3.34 Å"}, "shortest_distances_of_other_pairs_Å": {"Ba–Ir": 3.93}, "lowest_mixture_of_other_formulas": [{"formula": "BaIr2Ga3", "space_group": "Cmcm", "share_of_atoms": 0.75, "formation_energy_eV_per_atom": -0.632, "structure_is_from": "OQMD"}, {"formula": "RhGa", "space_group": "Pm-3m", "share_of_atoms": 0.25, "formation_energy_eV_per_atom": -0.727, "structure_is_from": "the Materials Project"}], "energy_above_that_mixture_meV_per_atom": 69}, "structure": {"cell": {"a": 4.236, "c": 28.881}, "sites": [["Ba", "3a", 0, 0, 0], ["Rh", "3b", 0, 0, 0.5], ["Ir", "6c", 0, 0, 0.2266], ["Ga", "6c", 0, 0, 0.1344], ["Ga", "6c", 0, 0, 0.4121]], "relaxed_in": "r²SCAN", "before_relaxation": {"source": "a calculated one from the Alexandria database", "space_group": "R-3m", "cell": {"a": 4.282, "c": 29.003}, "sites": [["Ba", "3a", 0, 0, 0], ["Rh", "3b", 0, 0, 0.5], ["Ir", "6c", 0, 0, 0.2266], ["Ga", "6c", 0, 0, 0.1341], ["Ga", "6c", 0, 0, 0.4109]]}}, "notes_on_the_results": {"notes": ["No lower state came from starting with parallel or opposed spins."]}, "run_times": {"relaxation_and_ground_state": ["The learned potential PET-MAD, first guess at the structure, which DFT may not use (8 atoms): 10 s on 4 vCPUs (AMD EPYC).", "r²SCAN single point, 8 runs (8 atoms): from 7 s (338 k-points, light settings) to 25 s (338 k-points, spin-polarised, light settings) on 4 vCPUs (AMD EPYC), summing to 1.9 min.", "r²SCAN single point, 4 runs (16 atoms, spin-polarised, light settings): from 6 s (169 k-points) to 27 s (196 k-points) on 16 vCPUs, summing to 66 s.", "r²SCAN relaxation (8 atoms, 338 k-points, 5 steps): 8 s on 16 vCPUs (AMD EPYC).", "r²SCAN single point with band energies (8 atoms, 392 k-points, bands at 180 k-points): 13 s on 16 vCPUs (AMD EPYC).", "r²SCAN single point with density of states (8 atoms, 121 k-points, 968-point k-mesh for the density of states): 11 s on 4 vCPUs (AMD EPYC).", "r²SCAN+SOC single point with density of states (8 atoms, 121 k-points, 968-point k-mesh for the density of states): 16 s on 16 vCPUs (AMD EPYC).", "Together these used 36 vCPU-minutes."]}}